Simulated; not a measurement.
{"formula": "BaCO3", "space_group": "Pmmn", "property": "point defect", "of": {"defect": "N on O's site", "site": ["O", "4e", 0.25, 0.5486, 0.6342]}, "method": {"name": "r²SCAN supercell at one k-point, searched from several starting structures in PBEsol, corrected for its size, and set against HSE06's band edges", "program": "VASP 6.6.1, with our DFT code for the band edges and the permittivity, and pydefect 0.10.1 for the correction", "known_error": "Twenty-four acceptors' levels were 0.26 eV from measured ones on average, and mostly too deep; formation energies were 0.5 eV off for Schottky and Frenkel pairs, nearly all in halides, and a like calculation of neutral oxygen vacancies was 0.8 eV off."}, "notes": ["Charges from +1 to −1 were calculated, in a supercell of 80 atoms whose images lie 10.8 Å apart. There, at one mean-value k-point, away from Γ, VASP relaxed eleven defect structures with PBEsol, and then, with r²SCAN, the best at each charge that the defect held. A relaxation stops, often at its first step in the second functional, once it is predicted to gain under 4 meV more in the first or 8 meV in the second, and that gain is counted. One that runs out of steps may have up to 50 meV left. The size correction (after Kumagai and Oba) uses a static permittivity of 10.7 to 15.8 by axis. Of two sites it is on the one that is lowest at a charge of −1, by 0.01 eV in PBEsol. Its other charges were started only there, and on another site its levels may differ.", "The remaining notes are on the crystal's structure and ground state.", "The gap in r²SCAN is typically 20 to 30% too narrow, by our tests."], "caution": "Some of these results are doubtful; see the notes after them.", "structure": {"origin_choice": 2, "cell": {"a": 5.188, "b": 5.539, "c": 4.627}, "sites": [["Ba", "2a", 0.25, 0.25, 0.1226], ["C", "2b", 0.25, 0.75, 0.4952], ["O", "2b", 0.25, 0.75, 0.216], ["O", "4e", 0.25, 0.5486, 0.6342]], "relaxed_in": "r²SCAN", "starting_structure": "a calculated one from the Materials Cloud three-dimensional crystals database, as copied in the data set Massive Atomic Diversity"}, "values": {"host_band_gap_eV": 6.47, "stable_charges": [1, 0, -1], "transition_levels": [{"charges": "+1/0", "above_valence_band_eV": 0.46, "below_conduction_band_eV": 6.02}, {"charges": "0/-1", "above_valence_band_eV": 2.82, "below_conduction_band_eV": 3.65}], "formation_energy_with_fermi_level_at_valence_band_top_eV": {"+1": 1.64, "0": 2.09, "-1": 4.91}, "formation_energy_with_fermi_level_in_mid_gap_eV": 1.68, "growth_for_these_energies": {"favours_the_defect": "most", "chemical_potentials_from_elements_at_0_K_eV": {"N": -1.03, "O": -3.25}, "in_equilibrium_with": ["elemental C", "N₂ gas at 1000 K and 1 bar", "solid BaO from the Materials Project"]}, "unpaired_electrons": {"+1": 0, "0": 1, "-1": 0}, "capture_of_a_carrier": {"charge_before": 0, "captures": "electron", "zero_phonon_line_eV": 3.65, "relaxation_energy_eV": 1.28, "mean_phonon_energy_meV": 85, "huang_rhys_factor": null, "classical_barrier_to_nonradiative_capture_eV": 1.09, "emission_peak_if_radiative_eV": 2.37, "emission_width_at_300_K_eV": 0.81}}, "ground_state": {"method": "r²SCAN", "program": "our DFT code", "energy_above_hull_meV_per_atom": 47, "magnetic_order": "none"}, "notes_on_the_results": {"notes": ["Aligned by the mean electrostatic potential, HSE06's valence-band top lies 0.89 eV below r²SCAN's, and its conduction-band bottom 0.40 eV above r²SCAN's, whose gap is 5.19 eV with the supercell's settings. Unless it is said below, a deep level stays put while those edges move, so its depth changes by that edge's shift.", "At a charge of −1, it has 1 C at 1.29 Å, where O had 1 C at 1.29 Å. At a charge of 0, with one unpaired electron and 74% of the atoms' spin on one N, it has 1 C at 1.32 Å, where O had 1 C at 1.29 Å. At a charge of +1, it has 1 C at 1.38 Å and 1 O at 1.49 Å, where O had 1 C at 1.29 Å, and lies 1.4 Å off the site, and one O atom has moved 1.1 Å towards the defect's site.", "At a charge of 0 the defect can capture an electron from the conduction-band bottom, which frees 3.65 eV. The atoms then move, by 3.9 amu^½ Å in mass-weighted distance, and give 1.28 eV to phonons, so the emission peaks at 2.37 eV. Of that relaxation, 0.48 eV is the correction for the cell's size, mostly for the ions' polarisation beyond it. The motion and its forces are only those within the cell. By the forces that set off that motion, the phonons' mean energy is 85 meV, and so the Huang–Rhys factor is 15. That makes the band 0.78 eV wide at half its height in the cold, and 0.81 eV at 300 K. The two states' parabolas cross 1.1 eV up, which is the classical barrier to capture without light. Any error in HSE06's gap passes into these energies. Stiff modes rule the phonons' mean energy, and far softer ones the atoms' motion, so that Huang–Rhys factor can't be trusted. The electron is taken from its band's edge, though by this method it first traps itself in this crystal, by 1.50 eV, which would lower the zero-phonon line by as much. In our tests in GaN, this method's emission peaks were 0.15 to 0.9 eV too low.", "N₂ and O₂ are taken as no richer than at 1000 K and 1 bar, and all else is at 0 K. With the Fermi level less than 1.56 eV below the conduction-band bottom its energy is below zero, so it would form until it had pushed the Fermi level back.", "The level (+1/0) lies inside r²SCAN's own valence band, and would leave the gap if it moved with that edge to HSE06's. By this method, the last hole at a charge of +1 is bound hardly more deeply, if at all, than one that traps itself in the perfect crystal, which gains 0.76 eV with its self-interaction avoided. So it may belong or pass to the host, and that charge may not be stable. Only the nearest neighbours are listed, so longer bonds may be left out. HSE06 often makes so wide a gap too narrow, by a few tenths of an eV or, in the widest, by over 2 eV, so levels may lie further from one edge or both than is given, and one just inside the true gap may be missed. The edges' error also passes into the formation energies of charged states, and of those with a shallow or localised carrier.", "The remaining notes are on the crystal's structure and ground state.", "The crystal lies 47 meV per atom above another structure of this formula, a measured one (COD 9013804) in space group Pnma."]}, "run_times": {"this_property": ["Our DFT code, r²SCAN single point (10 atoms, 72 k-points): 6 s on 4 vCPUs (AMD EPYC).", "Our DFT code, HSE06 single point with band energies (10 atoms, 36 k-points, bands at 4 k-points): 25 s on 16 vCPUs (AMD EPYC).", "Our DFT code, r²SCAN single point with band energies (10 atoms, 192 k-points, bands at 4 k-points): 10 s on 4 vCPUs (AMD EPYC).", "Our DFT code, r²SCAN DFPT Γ-point phonons, permittivity and Born charges with their ground state (10 atoms, 72 k-points, further k-points of its own for the field's response): 20 s on 16 vCPUs (AMD EPYC).", "pydefect, finite-size charge corrections, 13 runs: 2 to 3 s each on 4 vCPUs (AMD EPYC), summing to 28 s.", "Its runs, timed or not, include those on the perfect crystal, and any on an element, but not those behind its hull of competing phases."]}}